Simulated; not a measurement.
{"reaction": "[BaF2]2 → 2 BaF2", "what": "Splitting the dimer of barium difluoride, in the gas", "about": "Each species is calculated as one uncharged molecule in vacuum, in its lowest form found, whatever its form in a real solid, liquid or vapour. Molecules are chosen to fill series, and some have never been made.", "series": ["Splitting the dimer of MF2, in the gas", "Splitting the dimer of BaZ2, in the gas"], "method": {"program": "The DFT code, in Gaussian basis sets, with all electrons and scalar relativity (X2C).", "structures": "Shapes, conformers and spins were searched with the learned potential OrbMol-v2. The lowest few of each spin were then relaxed in PBE0-D3(BJ), which also gave the harmonic vibrations. That used x2c-TZVPPall on C and H, and the energies' basis on other atoms.", "energies": "Single points on those structures, each with a search for lower electronic states, in x2c-TZVPPall (quadruple zeta from K on) with added diffuse functions, and with no counterpoise correction. Open shells are unrestricted, and so is a singlet where that lowers it. Each species has the spin that is lowest in ωB97M-V, which is the main method. ωB97M(2) is a double hybrid.", "CCSD(T)": "On restricted Hartree–Fock orbitals, in x2c-TZVPPall, plus MP2's change on going to x2c-QZVPPall with added diffuse functions. Hf to Hg instead have cc-pwCVTZ-PP and cc-pwCVQZ-PP, with core potentials. The valence is correlated, with any shells just under it, and the rest is frozen. It isn't extrapolated to a complete basis.", "thermal_terms": "An ideal gas at 1 bar, of rigid rotors with PBE0-D3(BJ)'s unscaled harmonic vibrations. The entropy of modes under about 100 cm⁻¹ is damped by Grimme's formula. Only one conformer counts, so entropies and free energies of floppy molecules are rough. All the methods share these terms, and the spin–orbit shift.", "charges_and_bond_orders": "Intrinsic charges and spin populations come from the DFT code's own form of intrinsic atomic orbitals, and bond orders are Wiberg–Mayer indices in similar orbitals.", "spin_orbit_coupling": "Its shift is that of self-consistent two-component PBE0, in a triple-zeta basis with spin–orbit core potentials on heavy atoms. A light degenerate radical has its first-order lowering instead, and a free F, Cl or Br atom has its hydride's shift plus that lowering (an atom's from the DFT code's built-in PBE atom)."}, "check_against_measurements": "This reaction counts as unchecked, as the check had too few cases like it. On 20 measured enthalpies of splitting dimers (halides of Li, Na, K, Al, Ga, In, Sn and Fe, and Al2Me6), ωB97M-V is off by a mean of 5 kJ/mol (3.1%), and passes the marks that were set beforehand.", "check_of_the_search": "Of 139 random reactions that were searched again, with 2.5 times the effort and other random starts, 0 of 263 species and 2 of 32 saddles came out over 4 kJ/mol lower. The largest fall in a barrier was 41 kJ/mol (13%). The reaction enthalpies moved by a mean of 0.1 kJ/mol (0.04%). That leaves out 1 whose repeat hadn't ended.", "products_less_reactants": {"enthalpy_at_298_K_kJ_per_mol": {"ωB97M-V": 237.1, "PBE0-D3(BJ)": 216.6, "r²SCAN-D4": 226.1, "ωB97M(2)": 239.1, "CCSD(T)": 242.8}, "agreement": "The 5 values agree on its sign. They span 26 kJ/mol, or 11% of ωB97M-V's.", "its_parts_kJ_per_mol": {"ωB97M-V electronic energy": 242.2, "spin–orbit shift": -0.3, "PBE0-D3(BJ) zero-point energy": -3.6, "heating to 298 K": -1.1}, "PBE0-D3(BJ)_entropy_at_298_K_J_per_mol_K": 171, "ωB97M-V_Gibbs_energy_at_1_bar_kJ_per_mol": {"298 K": 186, "500 K": 151, "700 K": 116}, "D3(BJ)_dispersion's_part_of_PBE0's_value_kJ_per_mol": 5.7}, "ceilings_on_the_rate": {"method": "A rough ceiling, as no path was searched: the equilibrium constant, times the rate at which the two products would rejoin if every collision of hard spheres 5 Å across did so, and at most kT/h. A barrier to rejoining, a change of spin or the need to line up makes the real rate lower, perhaps by powers of ten. It's the forward rate alone, in the high-pressure limit, so a small molecule at a reactor's pressure can be far slower, and a surface far faster. The rates aren't checked against measurements, and an error of 10 kJ/mol changes one 8-fold at 300 °C. The methods share their entropies, whose error can be tenfold too, and isn't in the spread.", "200 °C": {"log10_of_the_rate_per_s": {"ωB97M-V": -7.8, "PBE0-D3(BJ)": -5.6, "r²SCAN-D4": -6.6, "ωB97M(2)": -8.0, "CCSD(T)": -8.5}, "spread_across_methods_in_powers_of_ten": 2.9, "in_ωB97M-V": {"set_by": "the products' parting", "ΔH_kJ_per_mol": 234, "log10_of_the_prefactor_of_exp(−ΔH/RT)_per_s": 18.0}}, "300 °C": {"log10_of_the_rate_per_s": {"ωB97M-V": -3.3, "PBE0-D3(BJ)": -1.4, "r²SCAN-D4": -2.3, "ωB97M(2)": -3.5, "CCSD(T)": -3.8}, "spread_across_methods_in_powers_of_ten": 2.4, "in_ωB97M-V": {"set_by": "the products' parting", "ΔH_kJ_per_mol": 233, "log10_of_the_prefactor_of_exp(−ΔH/RT)_per_s": 17.9}}, "400 °C": {"log10_of_the_rate_per_s": {"ωB97M-V": -0.1, "PBE0-D3(BJ)": 1.5, "r²SCAN-D4": 0.7, "ωB97M(2)": -0.3, "CCSD(T)": -0.6}, "spread_across_methods_in_powers_of_ten": 2.0, "in_ωB97M-V": {"set_by": "the products' parting", "ΔH_kJ_per_mol": 231, "log10_of_the_prefactor_of_exp(−ΔH/RT)_per_s": 17.8}}}, "species": [{"species": "[BaF2]2", "name": "barium difluoride dimer", "formula": "Ba2F4", "spin": "singlet", "starts_relaxed": {"by the learned potential": 56, "by DFT, until clearly higher": 4}, "in_PBE0-D3(BJ)": {"bonds_to_the_centre": [{"ligand": "F", "count": 3, "binds": "bridging", "distances_Å": {"Ba–F": [2.336, 2.609]}, "sum_of_those_bonds'_orders": 0.27, "ligand's_intrinsic_charge_e": -0.95}, {"ligand": "F", "count": 1, "distances_Å": {"Ba–F": 2.25}, "bond_order": 0.24, "relaxed_force_constant_N_per_m": 160, "ligand's_intrinsic_charge_e": -0.97}], "angles_degrees": {"F–Ba–F": [70, 138, 139]}, "distance_between_the_centres_Å": 3.537, "bond_order_between_the_centres": 0.0, "centre's_charge_e": {"intrinsic": 1.91, "Bader": 1.71}, "dipole_moment_D": 10.72, "highest_filled_level_eV": -7.71, "orbital_gap_eV": 6.4, "zero_point_energy_kJ_per_mol": 15.3, "entropy_at_298_K_J_per_mol_K": 415, "strongest_harmonic_infrared_bands_[cm⁻¹,km/mol]": [[147, 71], [258, 155], [326, 220], [395, 166], [412, 125]], "atoms_Å": "Ba 0.000 0.000 0.000; F 0.894 1.477 -1.956; F 0.007 -0.001 2.250; Ba -0.012 0.015 -3.537; F 0.814 -1.505 -1.968; F -1.727 0.053 -1.950"}}, {"species": "BaF2", "name": "barium difluoride", "formula": "BaF2", "spin": "singlet", "starts_relaxed": {"by the learned potential": 8, "by DFT, until clearly higher": 3}, "in_PBE0-D3(BJ)": {"bonds_to_the_centre": [{"ligand": "F", "count": 2, "distances_Å": {"Ba–F": 2.206}, "bond_order": 0.26, "relaxed_force_constant_N_per_m": 183, "ligand's_intrinsic_charge_e": -0.97}], "angles_degrees": {"F–Ba–F": [120]}, "centre's_charge_e": {"intrinsic": 1.95, "Bader": 1.65}, "dipole_moment_D": 6.6, "highest_filled_level_eV": -8.32, "orbital_gap_eV": 7.0, "zero_point_energy_kJ_per_mol": 5.8, "entropy_at_298_K_J_per_mol_K": 293, "strongest_harmonic_infrared_bands_[cm⁻¹,km/mol]": [[428, 242], [451, 71]], "atoms_Å": "Ba 0.000 0.000 0.000; F -2.059 -0.565 0.555; F 1.172 -1.309 -1.333"}}], "notes_on_the_results": {"remarks": ["The dimer is bridged by 3 F."]}, "run_times": ["search over shapes, conformers and spins, with the learned potential OrbMol-v2, 2 runs (3 to 6 atoms): 12 to 35 s each on 4 vCPUs (AMD EPYC).", "PBE0-D3(BJ) relaxations and vibrations, in the DFT code (6 atoms): 505 s on 8 vCPUs (AMD EPYC).", "single points in four functionals, with PBE0's charges and bond orders, in the DFT code (6 atoms): 52 s on 8 vCPUs (AMD EPYC).", "PBE0-D3(BJ) relaxations and vibrations, in the DFT code (3 atoms): 130 s on 4 vCPUs (AMD EPYC).", "single points in four functionals, with PBE0's charges and bond orders, in the DFT code (3 atoms): 50 s on 4 vCPUs (AMD EPYC).", "PBE0 single points without and with spin–orbit coupling, in the DFT code, 2 runs (3 to 6 atoms): 5 to 6 s each on 4 vCPUs (AMD EPYC).", "CCSD(T) in a triple-zeta basis, and MP2 in a quadruple-zeta one, in the DFT code (6 atoms): 71 s on 16 vCPUs (AMD EPYC).", "CCSD(T) in a triple-zeta basis, and MP2 in a quadruple-zeta one, in the DFT code (3 atoms): 12 s on 8 vCPUs (AMD EPYC)."]}